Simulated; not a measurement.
{"formula": "KCa4(BO3)3", "space_group": "Ama2", "property": "point defect", "of": {"defect": "K vacancy"}, "method": {"name": "HSE06 supercell at one k-point, with the atoms held where r²SCAN left them after a search in PBEsol, and corrected for its size", "program": "VASP 6.6.1, with our DFT code for the band gap and the permittivities, and pydefect 0.10.1 for the correction"}, "notes": ["Charges from +1 to −1 were calculated, in a supercell of 102 atoms whose images lie 10.6 Å apart. There, at one mean-value k-point, away from Γ, VASP relaxed five defect structures with PBEsol, and then, with r²SCAN, the best at each charge that the defect held. A relaxation stops, often at its first step in the second functional, once it is predicted to gain under 4 meV more in the first or 8 meV in the second, and that gain is counted. One that runs out of steps may have up to 50 meV left. The size correction (after Kumagai and Oba) uses a static permittivity of 9 to 25 by axis.", "The remaining notes are on the crystal's structure and ground state.", "The gap in r²SCAN is typically 20 to 30% too narrow, by our tests."], "caution": "Some of these results are doubtful; see the notes after them.", "structure": {"cell": {"a": 10.602, "b": 11.477, "c": 6.508}, "sites": [["K", "4b", 0.25, 0.0812, 0.0005], ["Ca", "4a", 0, 0, 0.469], ["Ca", "4b", 0.25, 0.3468, 0.2413], ["Ca", "8c", 0.0288, 0.2866, 0.6102], ["B", "4a", 0, 0, 0.8963], ["B", "4b", 0.25, 0.1211, 0.4438], ["B", "4b", 0.25, 0.3267, 0.8184], ["O", "4a", 0, 0, 0.1063], ["O", "4b", 0.25, 0.0342, 0.586], ["O", "4b", 0.25, 0.3523, 0.6134], ["O", "8c", 0.0264, 0.3983, 0.2909], ["O", "8c", 0.1376, 0.1657, 0.3636], ["O", "8c", 0.1379, 0.3087, 0.924]], "relaxed_in": "r²SCAN", "starting_structure": "a measured one from the Crystallography Open Database"}, "values": {"host_band_gap_eV": 6.49, "stable_charges": null, "transition_levels": [{"charges": "0/-1", "above_valence_band_eV": null, "below_conduction_band_eV": null}]}, "ground_state": {"method": "r²SCAN", "program": "our DFT code", "energy_above_hull_meV_per_atom": 0, "magnetic_order": "none"}, "notes_on_the_results": {"notes": ["VASP then ran HSE06 on two of the defect's structures and on the perfect cell, with the atoms held. Those are the states that were stable in r²SCAN or might become so, and the hybrid hasn't tested any other charge. The valence-band top is the perfect cell's highest level, moved by r²SCAN's step from its k-point to the true top, and the gap of 6.5 eV is HSE06's by our DFT code.", "The study in r²SCAN has these doubts. A hole traps itself beside it by 1.01 eV, and in the perfect crystal by 1.16 eV, so the defect hardly binds it, and the energy and levels at a charge of 0 aren't counted. The hybrid ran only on its structures, so a level beside a charge of 0 isn't settled here either.", "As the Fermi level rises through the gap, the defect's charge seems to go from 0 to −1. (0/−1) isn't settled: at a charge of 0, the study in r²SCAN, with self-interaction taken out, traps its hole, and the hybrid binds it less than that study does, and by under 0.6 eV if at all, on a structure from that study. It isn't known whether the defect can turn positive.", "Counting from the valence-band top, the study from r²SCAN's energies, in the same gap, has (0/−1) at 1.01 eV. That study's energy at a charge of 0 isn't plain r²SCAN's, whose self-interaction tends to spread a carrier. The trapped hole's energy is taken from its orbital, as calculated in the same structure without that carrier. Not all of that study's levels are settled.", "At a charge of −1, its 10 nearest O (at first 2.73 to 3.24 Å away) move about 0.05 Å outwards, its 4 nearest B (at first 2.89 to 3.06 Å away) move about 0.05 Å inwards, and its nearest Ca (at first 3.17 Å away) moves about 0.15 Å inwards.", "With self-interaction taken out, the study in r²SCAN traps a hole 1.01 eV from the valence-band top, at a charge of 0. Methods can differ by half an eV or more on such a carrier, even on one structure.", "These further numbers aren't settled. A state at a charge of 0 isn't counted, since a carrier is bound less than in r²SCAN with its self-interaction taken out. If it is counted, then by HSE06's own states, at 0 and −1, (0/−1) lies 0.22 eV above the valence-band top.", "No starting structure put a second hole into the first one's distortion, so a state with two may lie lower than any here, which would deepen its level or add one.", "HSE06 often makes so wide a gap too narrow, by a few tenths of an eV or, in the widest, by over 2 eV, so levels may lie further from one edge or both than is given, and one just inside the true gap may be missed."], "on_the_method": {"known_error": "This sort of defect wasn't checked systematically, but donors' levels deeper than 0.1 eV were 0.3 eV from measured ones on average, and anion vacancies' 0.5 eV."}}, "run_times": {"this_property": ["Our DFT code, r²SCAN single point (34 atoms, 24 k-points): 20 s on 4 vCPUs (AMD EPYC).", "Our DFT code, HSE06 single point with band energies (34 atoms, 18 k-points, bands at 3 k-points): 2.5 min on 16 vCPUs (AMD EPYC).", "Our DFT code, r²SCAN single point with band energies (34 atoms, 75 k-points, bands at 4 k-points): 12 s on 16 vCPUs (AMD EPYC).", "Our DFT code, r²SCAN DFPT Γ-point phonons, permittivity and Born charges with their ground state (34 atoms, 24 k-points, further k-points of its own for the field's response): 1.7 min on 16 vCPUs (AMD EPYC).", "pydefect, finite-size charge corrections, 14 runs: 2 to 3 s each on 4 vCPUs, summing to 35 s.", "Its runs, timed or not, include those on the perfect crystal, and the semilocal search for the defect's structures."]}}